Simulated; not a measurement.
{"formula": "Rb2IrNb3O12", "space_group": "R-3m", "property": "electric field gradients and quadrupole couplings", "method": {"name": "r²SCAN", "program": "dft", "known_error": "These runs use the DFT code's usual PAW data, as the ground state did."}, "notes": ["The gradients are for atoms at rest. Vzz is the tensor's principal value of largest size. A coupling is the size of eQVzz/h, for the isotope's tabulated quadrupole moment Q (Stone, IAEA, INDC(NDS)-0833, 2021). A site's number counts its element's sites in the structure's order.", "Spin–orbit coupling is left out, which can move the gradients at and beside Ir. In our tests it moved some heavy elements' by next to nothing, and Bi's in Bi₂Se₃ by over half.", "The gradients are those of the magnetic state, whose order, uneven filling of the orbitals or slight distortion can give a site a gradient or an asymmetry that the structure's symmetry forbids. Where it makes a site's atoms differ, the largest is given. An NQR line leaves out the hyperfine field of that order, which would split it.", "The gradient at Ir depends on how its open d shell is filled, which spin–orbit coupling, left out here, can change. In our tests on four salts of Fe with nearly degenerate d orbitals, the splittings were mostly 1.6 to 3 times too large.", "The remaining notes are on the crystal's structure and ground state.", "Without a U, r²SCAN can turn an insulating oxide or halide with moments into a metal.", "The magnetic orders were compared without spin–orbit coupling, which is strong on Ir, and can change which is lowest.", "r²SCAN can give a metal moments that are too large, or that the real one lacks, and can choose the wrong order."], "caution": "Some of these results are doubtful; see the notes after them.", "values": {"sites": {"Rb": {"Vzz_1e21_V_per_m2": 0.37, "asymmetry": 0.0, "isotope": "87Rb", "quadrupole_coupling_size_MHz": 1.19, "highest_NQR_line_MHz": 0.596}, "Ir": {"Vzz_1e21_V_per_m2": -15.7, "asymmetry": 0.0, "Vzz_axis": "along c", "isotope": "191Ir", "quadrupole_coupling_size_MHz": 309, "highest_NQR_line_MHz": 154}, "Nb": {"Vzz_1e21_V_per_m2": 9.16, "asymmetry": 0.1, "isotope": "93Nb", "quadrupole_coupling_size_MHz": 70.9, "highest_NQR_line_MHz": 11.8}, "O1": {"Vzz_1e21_V_per_m2": 6.56, "asymmetry": 0.43, "isotope": "17O", "quadrupole_coupling_size_MHz": 4.06, "highest_NQR_line_MHz": 1.18}, "O2": {"Vzz_1e21_V_per_m2": 2.57, "asymmetry": 0.6, "isotope": "17O", "quadrupole_coupling_size_MHz": 1.59, "highest_NQR_line_MHz": 0.449}}}, "structure": {"cell": {"a": 7.379, "c": 17.891}, "sites": [["Rb", "6c", 0, 0, 0.3826], ["Ir", "3a", 0, 0, 0], ["Nb", "9d", 0.5, 0, 0.5], ["O", "18h", 0.1209, 0.8791, 0.94], ["O", "18h", 0.1254, 0.8746, 0.1884]], "relaxed_in": "r²SCAN", "starting_structure": "a calculated one from the Alexandria database"}, "ground_state": {"method": "r²SCAN", "program": "dft", "energy_above_hull_meV_per_atom": 40, "magnetic_order": "ferromagnetic"}, "notes_on_the_results": {"notes": ["By Löwdin's projections in the DFT code, Ir's d orbitals hold 6.43 electrons, and dxy + dx²−y² − (dxz + dyz)/2 − dz² is −0.13, with z along the axis of Vzz. These counts move charge from anions to cations, so they compare only between sites with like neighbours, and to about 0.03 electron. A positive imbalance makes Vzz more positive, but uneven p orbitals, which aren't counted, often outweigh it.", "The gradient at Ir is less sure than the known error says.", "At Rb, Nb, O1 and O2, a coarser mesh of k-points may change the gradient by up to a quarter, or by 0.04 × 10²¹ V/m² where it is small.", "The remaining notes are on the crystal's structure and ground state.", "The Ir ions lie on a symmetry axis and, by a rough count from the net moment, may have their d level partly filled. Uniform strains that split it led to no clearly lower state, but no run started from a Jahn–Teller distortion that alternates from ion to ion. So r²SCAN could have missed a gap that needs such a distortion, or an order of the orbitals or charges.", "The ground state's Fermi level lies about 0.2 eV below a gap of about 0.4 eV, with 1 hole between them for every 18 atoms."]}, "run_times": {"this_property": ["r²SCAN single point with electric field gradients (18 atoms, 9×9×9 k-mesh, spin-polarised): 42 s on 16 vCPUs (Intel Xeon).", "r²SCAN single point with electric field gradients on a coarser k-mesh as a check (18 atoms, 7×7×7 k-mesh, spin-polarised): 86 s on 4 vCPUs (Intel Xeon).", "r²SCAN single point (18 atoms, 8×8×8 k-mesh, spin-polarised): 26 s on 16 vCPUs (AMD EPYC).", "Together these used 24 vCPU-minutes."]}}